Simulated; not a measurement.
{"formula": "CaMg5Sb4", "space_group": "P-3m1", "property": "Mössbauer parameters", "of": {"nucleus": "121Sb"}, "method": {"name": "r²SCAN+rVV10", "program": "dft", "known_error": "In our tests its isomer shifts missed 16 measured ones by 0.5 mm/s on average, and its quadrupole couplings missed 83 measured ones of various elements, three of them Sb's, by 10% in the median."}, "notes": ["The parameters are for atoms at rest. Velocities are for the γ ray of 37.13 keV. The coupling is eQVzz, for the ground level's tabulated quadrupole moment Q of −543 mb (Stone, IAEA, INDC(NDS)-0833, 2021). A site's number counts its element's sites in the structure's order.", "The isomer shift is against InSb, from the density at the nucleus by a straight line that is fitted to the measured shifts of 16 sites. In our tests that line put InSb itself at +0.47 mm/s, and not at zero. How well it ranks similar crystals hasn't been tested.", "Spin–orbit coupling is left out, which can move the gradients at and beside Sb. In our tests it moved some heavy elements' by next to nothing, and Bi's in Bi₂Se₃ by over half.", "The remaining notes are on the crystal's structure and ground state.", "Without spin–orbit coupling, a narrow gap in r²SCAN+rVV10 of a compound of Sb, Te, Hg or Tl can be too wide as well as too narrow.", "With spin–orbit coupling a gap in r²SCAN+rVV10 is usually too narrow, so it needn't be nearer the real one than the gap without."], "structure": {"cell": {"a": 4.599, "c": 14.75}, "sites": [["Ca", "1a", 0, 0, 0], ["Mg", "1b", 0, 0, 0.5], ["Mg", "2d", "1/3", "2/3", 0.1907], ["Mg", "2d", "1/3", "2/3", 0.6769], ["Sb", "2d", "1/3", "2/3", 0.3889], ["Sb", "2d", "1/3", "2/3", 0.874]], "relaxed_in": "r²SCAN+rVV10", "starting_structure": "a calculated one, made by putting other elements into a structure from the Materials Project or the Crystallography Open Database and relaxing it with the learned potential PET-OMat"}, "values": {"sites": {"Sb1": {"isomer_shift_mm_per_s": 1.29, "quadrupole_coupling_mm_per_s": -0.63, "Vzz_1e21_V_per_m2": 1.45, "asymmetry": 0, "Vzz_axis": "along c (towards a neighbouring Mg)"}, "Sb2": {"isomer_shift_mm_per_s": 1.6, "quadrupole_coupling_mm_per_s": -1.11, "Vzz_1e21_V_per_m2": 2.53, "asymmetry": 0, "Vzz_axis": "along c (towards a neighbouring Mg)"}}, "mean_isomer_shift_mm_per_s": 1.45}, "ground_state": {"method": "r²SCAN+rVV10", "program": "dft", "energy_above_hull_meV_per_atom": 5, "magnetic_order": "none"}, "notes_on_the_results": {"notes": ["By Löwdin's projections, Sb1's valence shell holds 1.81 s and 4.95 p electrons, of which the p orbital along the axis of Vzz holds 1.63 electrons, and the two across it 1.66 each on average; Sb2's valence shell holds 1.70 s and 4.76 p electrons, of which the p orbital along the axis of Vzz holds 1.57 electrons, and the two across it 1.59 each on average. These counts move charge from anions to cations, so they compare only between sites with like neighbours, and to about 0.03 electron. In our tests an imbalance of under 0.2 electron followed the gradient poorly. In a few test crystals an s electron was worth about −19 mm/s of shift, and a p electron +1."]}, "run_times": {"this_property": ["r²SCAN+rVV10 single point with electric field gradients (10 atoms, 192 k-points): 20 s on 4 vCPUs (AMD EPYC).", "r²SCAN+rVV10 single point (10 atoms, 192 k-points): 22 s on 4 vCPUs (AMD EPYC).", "Together these used 2.8 vCPU-minutes."]}}